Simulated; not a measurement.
{"formula": "CsPuSnCl6", "space_group": "C2", "property": "refractive index and optical absorption", "method": {"name": "r²SCAN+rVV10 by independent particles, moved to HSE06's gap, without excitons, local fields, phonons or spin–orbit coupling", "program": "dft", "known_error": "We have no test on magnets, and in our tests on 54 other crystals with direct gaps over 1.2 eV, it missed the refractive index measured below the gap by 3% on average."}, "notes": ["Spin–orbit coupling, which is left out, splits a partly filled f shell, and may change the gap and this spectrum markedly.", "The onsets share the error of HSE06's gap. We have no test on such magnets, and in our tests on four magnetic dioxides of actinides HSE06 missed the measured gap by 0.3 eV on average.", "Coordinates of k are in the reciprocal axes of the conventional cell.", "The remaining notes are on the crystal's structure and ground state.", "A partly filled 5f shell has several states in r²SCAN, and a calculation can end in one that is up to 0.1 eV per atom above the lowest, with another gap and another ranking of the magnetic orders. An order of the 5f electrons can distort a crystal far more here than it really does: in our tests it strained a cubic one by 3.5%.", "r²SCAN puts the filled 5f levels of plutonium too high and the empty ones too low, so the real gap may be much wider than r²SCAN's, as it was by 1.5 to 2 eV in our tests of three dioxides.", "With spin–orbit coupling a gap in r²SCAN+rVV10 is usually too narrow, so it needn't be nearer the real one than the gap without.", "r²SCAN+rVV10 can choose the wrong magnetic order, or give one to a crystal that really has none."], "caution": "Some of these results are doubtful; see the notes after them.", "structure": {"cell": {"a": 6.998, "b": 13.374, "c": 7.026, "beta": 93.32}, "sites": [["Cs", "2a", 0, 0, 0], ["Pu", "2b", 0, 0.6628, 0.5], ["Sn", "2b", 0, 0.338, 0.5], ["Cl", "4c", 0.1029, 0.5134, 0.2689], ["Cl", "4c", 0.1608, 0.8024, 0.2759], ["Cl", "4c", 0.1639, 0.1946, 0.284]], "relaxed_in": "r²SCAN+rVV10", "starting_structure": "a calculated one from the Alexandria database"}, "values": {"refractive_index_at_long_wavelengths": 1.68, "electronic_permittivity": 2.83, "refractive_index_at_589_nm": 1.71, "refractive_index_at_589_nm_by_polarisation": {"perpendicular to the ab plane": 1.68, "along a": 1.71, "along b": 1.74}, "birefringence_at_long_wavelengths": 0.047, "birefringence_at_589_nm": 0.052, "abbe_number": 38, "onset_of_direct_absorption_at_1_per_μm_eV": 4.87, "onset_above_band_gap_eV": 1.4, "onset_of_direct_absorption_at_10_per_μm_eV": 6.02, "direct_absorption_at_589_nm_per_μm": 0, "efficiency_of_an_ideal_solar_cell_0.5_μm_thick_by_direct_absorption_percent": 0.2}, "ground_state": {"method": "r²SCAN+rVV10", "program": "dft", "energy_above_hull_meV_per_atom": 72, "magnetic_order": "ferromagnetic", "kind_of_order_is_decided_in_this_method": false}, "notes_on_the_results": {"notes": ["Every transition is moved up by 2.34 eV, which makes the least direct gap 3.47 eV, as in HSE06. That is also its band gap.", "The transition across r²SCAN+rVV10's least direct gap, at the zone-boundary point k = (0.5, 0.5, 0), is forbidden or nearly so: its Kane energy 2|p|²/m is under 0.01 eV. No transition at that point up to 3.0 eV higher has a mean Kane energy of 1 eV.", "Direct absorption that is under 1 per μm, but can still matter in a thick piece, begins at the least direct gap of 3.47 eV.", "Some polarisation reaches 1 per μm at 3.79 eV, but from 4.35 to 4.85 eV none does, and only at 5.70 eV do they all. The first polarisation lies along b and the last nearly perpendicular to the ab plane, 90° apart. In between, the strongest absorption falls back to 0.00 per μm, at 4.58 eV.", "Up to 10 eV, the mean ε₂, smoothed by 0.1 eV, has peaks of 0.17 at 5.0 eV, 4.0 at 7.2 eV and 4.3 at 9.0 eV.", "The shift exceeds the gap that it corrects, so the strength of the absorption near the edge is uncertain. Where that absorption is strong, the index is uncertain too, even at long wavelengths. In a magnet one shift for all transitions is crude, and those within an ion's own shell, which colour many such crystals, are missing. With Pu, spin–orbit coupling could lower the edge by anything from almost nothing to about 1.2 eV, and no value from this spectrum is corrected for that. If p, d or f levels of Pu form a band edge, spin–orbit coupling mixes them, which can brighten a weak or forbidden transition, though not one that parity forbids, and can shrink the spread between polarisations. r²SCAN+rVV10 misplaces the f levels of Pu, so the transitions from or to them are unreliable.", "A weaker band lies below the main absorption, and the onset at 1 per μm may be either's.", "The remaining notes are on the crystal's structure and ground state.", "The crystal's relaxation began in space group P312 with 9 atoms in the primitive cell, and didn't keep that symmetry.", "The ground state's moments on plutonium are the spins alone, without the orbital moments that spin–orbit coupling brings. The real moments on plutonium, and their order, may be quite different, or they may vanish.", "The magnetic order is undecided, since the lowest states are too close to rank with confidence."]}, "run_times": {"this_property": ["HSE06 single point with band energies, 2 runs (9 atoms, 3×3×3 k-mesh, bands at 6 k-points, spin-polarised): 3.4 to 6.0 min each on 16 vCPUs.", "PBEsol+U single point, 2 runs (9 atoms, 12 k-points, spin-polarised): 20 to 31 s each on 4 vCPUs (Intel Xeon).", "PBEsol+U search for the lowest filling of the orbitals (9 atoms, 12 k-points, spin-polarised, light settings): 1.8 min on 4 vCPUs (Intel Xeon).", "r²SCAN+rVV10 single point with independent-particle optics, 2 runs (9 atoms, 135 k-points, spin-polarised): 2.5 min (1 k-point for the optics, 28 empty bands) and 4.3 min (68 empty bands, k·p interpolation between the k-points) on 16 vCPUs.", "Together these used 4.5 vCPU-hours."]}}